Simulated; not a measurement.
{"formula": "LaCoRuP2", "space_group": "I-4m2", "property": "orbital make-up of the electronic states", "method": {"name": "r²SCAN, with Löwdin's projections of the states", "program": "our DFT code", "known_error": "In our tests on 61 crystals, our DFT code and VASP agreed within 0.05 eV on a centre and 1 point on a share nine times in ten, but another choice of orbitals often changes a share by 10 to 60% of itself, and typically moves a centre by 0.1 eV, or by 0.3 for an early metal's d and 0.7 for a metal's p."}, "notes": ["Our DFT code projects the states on free atoms' orbitals, made orthogonal by Löwdin's method, and our own script averages over energy, so counts and shares are approximate.", "A shell's centre is the mean energy of the middle 80% of its filled states, over all its element's atoms, and its marks are the means around their 10% and 90% points. Its count includes its share of the bonds, so a formally empty shell has one too.", "Energies are from the Fermi level, and states are counted down to −12 eV, or −17 for La 5d and P 3p. A shell may have gaps between its marks, so its centre is a mean and needn't be a level. Weight in a distant band can pull a mark far out, and the centre too.", "Densities of states are of both spins, and are converged to about 5%, except beside narrow peaks and in dips. Those at the Fermi level are averaged over about 0.1 eV, so beside a steep edge they take in its tail.", "The rest of the states lies in shells that aren't named, such as most elements' outer s, or in no orbital, as between the atoms. Most metals' empty p shells aren't projected on, so their neighbours' counts and shares take in part of that weight.", "The d shell of La is wide enough to take in part of the neighbours' states, so its weight in the filled states and at the Fermi level can be too high.", "The f shell of La is empty in the free atom, so its count is mixed in from other states, and its weight in the filled states and at the Fermi level depends much on the projection.", "The remaining notes are on the crystal's structure and ground state.", "r²SCAN puts the magnetic metals Cr, Fe and Co too low in energy beside many of their compounds, so one that has been made can seem unstable, most of all where that element is among its competing phases."], "values": {"filled_shells": {"La 5d": {"electrons_per_atom": 2.2, "centre_eV": -2.93, "lower_mark_eV": null, "upper_mark_eV": -0.3}, "La 4f": {"electrons_per_atom": 0.2, "centre_eV": -1.9, "lower_mark_eV": -5.7, "upper_mark_eV": -0.2}, "Co 3d": {"electrons_per_atom": 8.0, "centre_eV": -2.13, "lower_mark_eV": -4.5, "upper_mark_eV": -0.9}, "Ru 4d": {"electrons_per_atom": 7.4, "centre_eV": -3.55, "lower_mark_eV": -6.5, "upper_mark_eV": -1.2}, "P 3p": {"electrons_per_atom": 3.5, "centre_eV": -4.65, "lower_mark_eV": -6.3, "upper_mark_eV": -1.9}}, "states_at_the_fermi_level_per_eV_per_atom": 0.37, "mean_states_per_eV_per_atom_in_ranges_from_the_fermi_level": {"−1.5 to 0 eV": 0.71, "−0.3 to 0 eV": 0.46, "0 to 0.3 eV": 0.39, "0 to 1.5 eV": 0.71}, "shares_at_the_fermi_level_percent": {"La 5d": 28, "Co 3d": 21, "P 3p": 17, "Ru 4d": 17, "La 4f": 6, "the rest": 11}, "states_at_the_fermi_level_per_eV_per_atom_of_its_element": {"La 5d": 0.51, "La 4f": 0.11, "Co 3d": 0.39, "Ru 4d": 0.31, "P 3p": 0.16}}, "structure": {"cell": {"a": 3.832, "c": 11.528}, "sites": [["La", "2a", 0, 0, 0], ["Co", "2c", 0, 0.5, 0.25], ["Ru", "2d", 0, 0.5, 0.75], ["P", "4e", 0, 0, 0.3546]], "relaxed_in": "r²SCAN", "starting_structure": "a calculated one from the Alexandria database"}, "ground_state": {"method": "r²SCAN", "program": "our DFT code", "energy_above_hull_meV_per_atom": 20, "magnetic_order": "none"}, "notes_on_the_results": {"notes": ["Part of La 5d lies far down, among the s bands, which pull its lower mark down to −8.9 eV, so that isn't given as a value.", "Within 1.5 eV of the Fermi level the density of states, per eV and atom and averaged over about 0.1 eV, is highest (1.45) at −1.35 eV. It stays above half of that from −2.38 to −1.12 eV, which reaches beyond those 1.5 eV. Within 1.5 eV of the Fermi level it is lowest (0.37) at the Fermi level."]}, "run_times": {"this_property": ["Our DFT code, r²SCAN single point with density of states (5 atoms, 10×10×10 k-mesh, 18×18×18 k-mesh for the density of states): 97 s on 4 vCPUs (Intel Xeon)."]}}